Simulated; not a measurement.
{"formula": "CaRuO4", "space_group": "P-1", "property": "phonon spectrum", "method": {"name": "harmonic phonons by finite displacements in r²SCAN", "program": "The DFT code for the forces and phonopy 4.13 for the interpolation, with our own scripts for the force constants and sums", "known_error": "In our tests of r²SCAN on magnetic insulators, mostly with a U, the highest optical frequency at Γ, without any longitudinal shift, was typically 1% from the measured one and at worst 35% (17 crystals), and the entropy, which lacks the spins' part, up to 22% too low (4)."}, "notes": ["The force constants are from frozen waves at 8 distinct wavevectors, on a superlattice that is at least 10 Å across.", "The LO–TO splitting is from Born charges and ε∞ found by perturbation theory with PBEsol+U, on the crystal as relaxed in PBEsol+U, with a U of 3.5 eV on Ru, so the longitudinal modes and the highest frequency are less sure than the rest.", "The sums over the modes are given whether or not the crystal survives to each temperature, and leave out anharmonicity, thermal expansion and the spins' part.", "An instability between the calculated wavevectors could be missed, as could a weak one to a uniform strain.", "The Debye temperature is that of a Debye spectrum with the same mean frequency, and can lie far from the usual one, which rests on the sound waves.", "The dispersion's lines are in the reciprocal axes of the conventional cell, and run from Γ up to the wave that doubles the primitive cell. A point with * is interpolated, which is least sure for the lowest branches, and can make a real mode imaginary. At ζ = 0 the longitudinal modes have their shift for that direction.", "Wavevectors q are in the reciprocal axes of the conventional cell.", "The remaining notes are on the crystal's structure and ground state.", "r²SCAN can choose the wrong magnetic order, or give one to a crystal that really has none."], "caution": "The crystal's structure or ground state is in some doubt; see the notes after the results.", "values": {"has_imaginary_modes": false, "highest_frequency_cm-1": 855, "optical_frequencies_at_gamma_cm-1": [119, 129, 141, 154, 156, 171, 173, 190, 195, 222, 223, 238, 254, 264, 275, 292, 309, 312, 318, 332, 350, 378, 397, 411, 426, 674, 700, 736, 737, 765, 783, 808, 840], "frequencies_at_zone_boundary_cm-1": {"q = (0, 0, 1/2)": [62, 77, 90, 99, 100, 138, 151, 151, 168, 178, 182, 208, 210, 225, 227, 232, 260, 272, 308, 322, 334, 339, 358, 365, 375, 394, 410, 425, 697, 704, 733, 756, 788, 793, 828, 835], "q = (0, 1/2, 1/2)": [79, 91, 118, 123, 134, 137, 144, 149, 158, 171, 181, 199, 202, 231, 244, 267, 272, 278, 286, 304, 317, 346, 356, 360, 368, 392, 415, 418, 687, 709, 719, 761, 778, 811, 831, 834], "q = (0, 1/2, 0)": [81, 85, 96, 114, 123, 151, 157, 160, 172, 177, 185, 199, 199, 225, 231, 251, 267, 285, 295, 312, 328, 329, 350, 357, 379, 396, 407, 418, 682, 687, 753, 765, 780, 787, 828, 841], "q = (1/2, 1/2, 0)": [84, 95, 101, 113, 118, 155, 160, 162, 169, 187, 191, 194, 210, 216, 247, 254, 269, 275, 306, 307, 322, 330, 353, 354, 377, 383, 392, 413, 684, 727, 728, 747, 779, 806, 822, 832], "q = (1/2, 0, 0)": [85, 98, 99, 116, 135, 143, 161, 171, 183, 186, 194, 203, 218, 224, 233, 258, 269, 287, 289, 304, 320, 338, 349, 360, 383, 386, 396, 414, 685, 706, 722, 747, 768, 805, 822, 855], "q = (1/2, 0, 1/2)": [86, 105, 108, 122, 124, 150, 157, 167, 168, 182, 199, 201, 219, 221, 236, 237, 242, 279, 286, 318, 328, 342, 366, 370, 379, 384, 398, 417, 685, 701, 740, 744, 793, 808, 810, 834], "q = (1/2, 1/2, 1/2)": [91, 96, 96, 110, 117, 138, 138, 166, 171, 179, 186, 209, 216, 224, 224, 244, 279, 286, 298, 300, 335, 354, 357, 358, 364, 365, 406, 418, 688, 692, 750, 772, 778, 787, 823, 832]}, "dispersion_cm-1": {"(ζ, 0, 0)": {"ζ = 0": [0, 0, 0, 119, 129, 144, 154, 171, 173, 181, 190, 219, 223, 235, 238, 258, 264, 275, 292, 312, 314, 332, 342, 350, 378, 398, 411, 426, 682, 700, 736, 738, 783, 802, 834, 840], "ζ = 1/4*": [44, 55, 85, 124, 130, 145, 152, 164, 182, 193, 193, 206, 220, 234, 236, 259, 268, 273, 293, 306, 317, 338, 349, 353, 375, 394, 407, 419, 682, 704, 728, 742, 777, 804, 827, 849], "ζ = 1/2": [85, 98, 99, 116, 135, 143, 161, 171, 183, 186, 194, 203, 218, 224, 233, 258, 269, 287, 289, 304, 320, 338, 349, 360, 383, 386, 396, 414, 685, 706, 722, 747, 768, 805, 822, 855]}, "(0, ζ, 0)": {"ζ = 0": [0, 0, 0, 119, 129, 143, 154, 163, 171, 174, 190, 202, 223, 230, 238, 256, 264, 292, 299, 312, 317, 332, 339, 350, 378, 402, 411, 427, 685, 700, 736, 764, 773, 783, 829, 840], "ζ = 1/4*": [40, 60, 80, 116, 126, 148, 151, 161, 169, 180, 190, 201, 212, 219, 243, 248, 272, 280, 300, 313, 320, 328, 348, 356, 381, 392, 413, 422, 684, 692, 745, 764, 777, 784, 829, 841], "ζ = 1/2": [81, 85, 96, 114, 123, 151, 157, 160, 172, 177, 185, 199, 199, 225, 231, 251, 267, 285, 295, 312, 328, 329, 350, 357, 379, 396, 407, 418, 682, 687, 753, 765, 780, 787, 828, 841]}, "(0, 0, ζ)": {"ζ = 0": [0, 0, 0, 119, 129, 144, 154, 158, 171, 174, 190, 198, 223, 223, 238, 259, 264, 292, 294, 312, 317, 332, 342, 350, 378, 405, 411, 434, 700, 708, 736, 741, 783, 786, 824, 840], "ζ = 1/4*": [36, 45, 72, 109, 123, 141, 146, 154, 169, 171, 185, 207, 215, 227, 238, 244, 261, 277, 307, 311, 328, 340, 349, 355, 377, 400, 411, 430, 697, 707, 732, 751, 786, 789, 825, 838], "ζ = 1/2": [62, 77, 90, 99, 100, 138, 151, 151, 168, 178, 182, 208, 210, 225, 227, 232, 260, 272, 308, 322, 334, 339, 358, 365, 375, 394, 410, 425, 697, 704, 733, 756, 788, 793, 828, 835]}}, "density_of_states": {"bin_width_cm-1": 50, "percent_of_modes": [1, 6, 11, 14, 12, 9, 10, 11, 5, 0, 0, 0, 0, 4, 5, 6, 7, 0]}, "mean_frequency_cm-1": 357, "mean_frequency_by_element_cm-1": {"Ca": 198, "Ru": 253, "O": 423}, "debye_temperature_of_the_mean_frequency_K": 685, "widest_gap_cm-1": 240, "branch_groups": [{"branches": 28, "range_cm-1": [0, 434], "kinetic_energy_percent": {"O": 61, "Ca": 21, "Ru": 18}}, {"branches": 8, "range_cm-1": [674, 855], "kinetic_energy_percent": {"O": 88, "Ru": 12}}], "zero_point_energy_meV_per_atom": 66.4, "vibrational_free_energy_meV_per_atom": {"50 K": 66, "100 K": 65, "200 K": 55, "298 K": 37, "600 K": -53, "1000 K": -227}, "vibrational_entropy_J_per_K_mol_atoms": {"50 K": 1.3, "100 K": 5.2, "200 K": 13.6, "298 K": 20.6, "600 K": 35.5, "1000 K": 47.6}, "isochoric_heat_capacity_J_per_K_mol_atoms": {"50 K": 3.0, "100 K": 8.7, "200 K": 15.6, "298 K": 19.1, "600 K": 23.0, "1000 K": 24.2}, "isochoric_specific_heat_at_298_K_J_per_g_K": 0.559, "mean_on_site_force_constant_N_per_m": {"Ca": 104, "Ru": 711, "O": 221}, "rms_displacement_along_one_axis_at_298_K_Å": {"Ca": 0.093, "Ru": 0.078, "O": 0.1}, "rms_displacement_along_one_axis_at_0_K_Å": {"Ca": 0.05, "Ru": 0.035, "O": 0.06}, "rms_displacement_by_axis_at_298_K_Å": {"Ca": {"a": 0.097, "b": 0.088, "c": 0.087}, "Ru": {"a": 0.075, "b": 0.075, "c": 0.081}, "O": {"a": 0.1, "b": 0.099, "c": 0.096}}}, "structure": {"cell": {"a": 5.057, "b": 5.333, "c": 6.475, "alpha": 111.15, "beta": 107, "gamma": 93.1}, "sites": [["Ca", "2i", 0.1125, 0.352, 0.2359], ["Ru", "2i", 0.3864, 0.1353, 0.7136], ["O", "2i", 0.1267, 0.3006, 0.5902], ["O", "2i", 0.2209, 0.058, 0.9002], ["O", "2i", 0.2961, 0.6467, 0.0876], ["O", "2i", 0.452, 0.7981, 0.5565]], "relaxed_in": "r²SCAN", "starting_structure": "a calculated one from the Alexandria database"}, "ground_state": {"method": "r²SCAN", "program": "dft", "energy_above_hull_meV_per_atom": 14, "magnetic_order": "antiferromagnetic"}, "notes_on_the_results": {"notes": ["The optical frequencies at Γ are without the shift of the longitudinal modes, which takes none above the highest.", "The zone's boundary is listed only where a wave doubles the cell. The softest mode there has 50% of its kinetic energy on Ru, 26% on Ca and 24% on O.", "The forces are those of its calculated antiferromagnetic order at 0 K.", "The remaining notes are on the crystal's structure and ground state.", "The crystal's relaxation began in space group I4_1/a with 12 atoms in the primitive cell, and didn't keep that symmetry.", "Another structure of this formula, one from OQMD in space group Pbcn, lies 10 meV per atom below the crystal.", "Without a U, the gap in r²SCAN of a compound with moments on an open d shell can be several times too narrow.", "The ground state leaves out spin–orbit coupling, which is strong on Ru, and can change or remove the moments, and with them the order and any gap."]}, "run_times": {"this_property": ["r²SCAN single point, 163 runs (spin-polarised): from 30 s (24 atoms, 192 k-points) to 2.4 min (48 atoms, 96 k-points) on 16 vCPUs (AMD EPYC), summing to 4.1 h.", "PBEsol+U single point, 4 runs (24 atoms, spin-polarised): from 8 s (18 k-points, light settings) to 21 s (32 k-points) on 4 vCPUs (AMD EPYC), summing to 53 s.", "PBEsol+U single point, 2 runs (24 atoms, spin-polarised): 20 s (144 k-points) and 27 s (140 k-points) on 16 vCPUs (AMD EPYC).", "PBEsol+U search for the lowest filling of the orbitals, 2 runs (24 atoms, 12 k-points, spin-polarised, light settings): 5 to 7 s each on 4 vCPUs (AMD EPYC).", "PBEsol+U relaxation (24 atoms, 80 k-points, spin-polarised, 6 steps): 33 s on 16 vCPUs (AMD EPYC).", "PBEsol+U single point with band energies, 2 runs (24 atoms, 140 k-points, spin-polarised): 26 s (bands at 38 k-points) and 54 s (bands at 236 k-points) on 16 vCPUs (AMD EPYC).", "PBEsol+U DFPT permittivity and Born charges with their ground state (24 atoms, 90 k-points, 144-point k-mesh for the field's response in a reduced basis, spin-polarised): 8.6 min on 16 vCPUs (AMD EPYC).", "phonopy, phonon spectrum and thermal properties from given force constants (12 atoms): 5 s on 4 vCPUs (AMD EPYC).", "phonopy, phonon density of states from given force constants (12 atoms): 3 s on 4 vCPUs (AMD EPYC).", "phonopy, phonon dispersion from given force constants (12 atoms): 2 s on 4 vCPUs (AMD EPYC).", "Together these used 69 vCPU-hours."]}}